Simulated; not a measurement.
{"material": "amorphous In₄₀Ga₃₂Sn₂₈ oxide", "family": "amorphous oxide semiconductors", "design": {"base": "Ga", "second": "Sn", "second_percent": 28, "third": "In", "third_percent": 40, "fourth": null, "fourth_percent": 0}, "nominal_atomic_percent": {"Ga": 12.12, "In": 15.15, "O": 62.12, "Sn": 10.61}, "method": "One cell of this glass, which learned potentials quenched from the melt and DFT then relaxed. One cell's values scatter about the glass's. Springs kept the hot anions from pairing. So fast a quench leaves more disorder than a real glass has, and the composition may really crystallise or unmix. VASP then calculated the cells in r²SCAN+rVV10 at one k-point, without spin. A cell counts as relaxed if no force is over 0.15 eV/Å. A learned potential proposes how the ions follow a strain or a field, and directions in which it slides are pinned. That can leave one cell's modulus a fifth too high. The moduli are Voigt's averages, an upper bound. Neighbours are counted within 1.32 times the cation's usual distance to its three nearest anions, and their means are over the cations. The mean bond length averages each kind of bond's median. The formation energy is from the elements' crystals and molecules, whose runs had their own cutoff and k-meshes, with no correction. The electrons' responses are plain r²SCAN's. ε∞ is from our DFT code, by perturbation theory on a 3×3×3 mesh, with the cells as VASP had relaxed them. The ions' part of κ is VASP's, with Born charges from a finite field at one k-point. The spectrum is VASP's, of independent electrons on a 3×3×3 mesh, with the empty bands raised by HSE06's shift. Tauc's line is fitted where α is 30,000 to 200,000 per cm, and no gap is given where it ends well below the cells' lowest transitions. The index is at 633 nm, from our DFT code's ε∞, with that spectrum's dispersion.", "check_against_measurements": {"summary": "Against measurements on dense films and bulk glasses of oxides and oxynitrides, this method's mean error, and its root-mean-square error in a change, were: density 1% low and 5% (45 cases); Young's modulus 18% low and 21% (29 cases); index 1% high and 3% (34 cases); dielectric constant κ 3% low and 37% (76 cases); Tauc gap 13% low and 23% (31 cases, and 1 with no value). Over amorphous materials of all sorts, they were 1% high and 2% for 50 bond lengths, and 1% high and 13% for 53 coordination numbers. No formation energy or thermal conductivity was compared. Those cases had ε∞ from VASP's finite field at one k-point, so the index and κ with our DFT code's ε∞ haven't been compared with measurements.", "properties": {"density": {"bar": "met", "least_change_taken_as_resolved": "12%"}, "Young's modulus": {"bar": "missed, with an error in a change of 21% (23% among films), against a bar of 11% and 64% for predicting no change", "least_change_taken_as_resolved": "26%"}, "refractive index": {"bar": "missed, with an error in a change of 4.1% among films, against a bar of 3.5% and 19% for predicting no change", "least_change_taken_as_resolved": "7%"}, "dielectric constant κ": {"bar": "missed, with an error in a change of 37% (45% among films), against a bar of 15% and 90% for predicting no change", "least_change_taken_as_resolved": "57%"}, "mean bond length": {"bar": "missed, with an error in a change of 2.7% among films, against a bar of 2% and 22% for predicting no change", "least_change_taken_as_resolved": "4%"}, "mean coordination number": {"bar": "missed, with an error in a change of 13% (15% among films), against a bar of 10% and 69% for predicting no change", "least_change_taken_as_resolved": "17%"}}}, "atoms_in_the_cell": {"Ga": 13, "In": 15, "O": 64, "Sn": 11}, "density_g_per_cm3": 6.29, "youngs_modulus_gpa": 99.936, "mean_coordination": 5.436, "mean_bond_length_angstrom": 2.067, "formation_energy_ev_per_atom": -1.833, "static_dielectric_constant": 15.899, "refractive_index": 2.092, "bulk_modulus_gpa": 94.641, "shear_modulus_gpa": 37.74, "electronic_dielectric_constant": 4.169, "hse06_gap_between_levels_at_gamma_ev": 2.512, "failures": [], "structure_from_the_learned_potential": {"cubic_cell_side_angstrom": 10.969, "positions_angstrom": {"Ga": [[7.507, 10.962, 6.334], [6.367, 1.602, 9.19], [1.385, 5.645, 2.138], [1.379, 6.18, 9.657], [10.425, 4.248, 9.742], [10.33, 9.036, 6.703], [9.654, 1.994, 1.043], [5.441, 8.395, 0.411], [8.794, 10.896, 9.635], [2.597, 8.616, 1.612], [7.406, 8.538, 4.49], [0.498, 10.694, 2.526], [0.325, 9.238, 10.756]], "In": [[6.611, 2.313, 1.065], [7.633, 2.187, 3.99], [4.141, 10.947, 7.354], [5.316, 10.454, 3.43], [6.966, 5.658, 5.876], [1.274, 0.721, 8.837], [4.741, 4.047, 3.301], [8.727, 2.951, 7.068], [3.752, 0.438, 0.287], [2.258, 9.224, 5.404], [10.878, 0.839, 5.769], [4.085, 5.349, 0.598], [10.75, 3.934, 4.245], [5.297, 3.047, 6.348], [10.33, 6.229, 6.48]], "O": [[6.176, 10.02, 7.149], [4.697, 9.86, 1.426], [8.873, 3.999, 8.859], [1.365, 8.135, 9.759], [10.062, 9.671, 2.996], [5.96, 1.445, 2.881], [1.24, 10.857, 4.248], [1.032, 4.441, 8.706], [3.765, 3.392, 1.333], [5.107, 1.682, 7.89], [5.509, 5.907, 10.264], [3.473, 8.985, 7.193], [4.931, 5.752, 4.926], [7.188, 1.77, 6.025], [10.524, 6.076, 10.034], [10.675, 10.653, 9.709], [7.251, 7.978, 0.506], [8.183, 7.296, 3.23], [8.416, 2.786, 2.141], [9.941, 8.362, 0.597], [5.307, 8.712, 9.48], [6.175, 4.513, 1.853], [6.526, 3.17, 10.146], [5.695, 0.84, 10.725], [3.086, 10.487, 9.38], [7.322, 10.403, 4.462], [2.462, 1.515, 7.354], [10.288, 7.679, 7.883], [10.682, 7.919, 5.141], [3.877, 10.914, 5.109], [9.286, 10.511, 6.404], [8.475, 0.919, 0.177], [1.158, 7.511, 2.116], [2.224, 1.695, 10.512], [6.513, 3.875, 4.651], [5.578, 8.525, 4.283], [3.128, 8.902, 3.349], [9.567, 2.308, 4.9], [7.955, 1.029, 8.387], [3.248, 5.702, 2.725], [10.824, 2.152, 7.519], [0.785, 4.848, 5.906], [0.148, 1.413, 1.989], [8.963, 4.836, 5.838], [2.899, 6.563, 8.538], [1.96, 5.35, 0.305], [5.539, 6.773, 7.252], [8.252, 9.173, 9.157], [4.024, 2.747, 4.693], [5.32, 7.082, 1.978], [7.767, 7.708, 6.104], [6.675, 4.215, 7.47], [10.828, 3.132, 0.149], [1.495, 10.012, 1.045], [2.745, 7.17, 5.31], [2.805, 1.126, 2.265], [1.253, 3.838, 2.703], [3.504, 4.223, 6.967], [7.779, 6.664, 8.663], [8.253, 5.568, 0.147], [1.275, 2.419, 5.131], [10.602, 5.74, 3.066], [3.555, 7.834, 0.227], [0.884, 10.137, 6.811]], "Sn": [[8.911, 7.394, 10.176], [2.72, 1.363, 4.232], [10.273, 7.728, 3.065], [6.686, 8.275, 7.993], [7.031, 4.92, 9.411], [3.285, 8.472, 9.167], [3.734, 6.185, 6.732], [1.618, 3.373, 7.049], [4.18, 7.2, 3.737], [1.763, 2.682, 1.182], [7.154, 6.284, 1.661]]}}, "structure_relaxed_by_dft": {"cubic_cell_side_angstrom": 10.939, "positions_angstrom": {"Ga": [[7.472, 0.011, 6.341], [6.335, 1.573, 9.168], [1.391, 5.639, 2.132], [1.379, 6.159, 9.629], [10.391, 4.236, 9.718], [10.289, 9.021, 6.735], [9.612, 1.995, 1.054], [5.434, 8.375, 0.406], [8.771, 10.865, 9.618], [2.649, 8.628, 1.609], [7.407, 8.552, 4.474], [0.502, 10.672, 2.526], [0.333, 9.206, 10.741]], "In": [[6.558, 2.324, 1.065], [7.601, 2.147, 3.976], [4.114, 10.901, 7.307], [5.273, 10.435, 3.432], [6.976, 5.652, 5.83], [1.263, 0.697, 8.787], [4.73, 4.027, 3.286], [8.703, 2.955, 7.037], [3.717, 0.457, 0.282], [2.153, 9.131, 5.394], [10.834, 0.836, 5.752], [4.077, 5.32, 0.57], [10.712, 3.923, 4.221], [5.283, 3.038, 6.332], [10.354, 6.214, 6.47]], "O": [[6.138, 9.98, 7.118], [4.614, 9.814, 1.427], [8.84, 3.975, 8.837], [1.368, 8.11, 9.727], [10.012, 9.659, 2.992], [5.901, 1.452, 2.873], [1.231, 10.804, 4.26], [1.01, 4.448, 8.654], [3.77, 3.353, 1.303], [5.079, 1.663, 7.867], [5.485, 5.892, 10.2], [3.426, 8.937, 7.153], [4.936, 5.729, 4.912], [7.148, 1.782, 6.014], [10.496, 6.062, 10.032], [10.642, 10.621, 9.698], [7.249, 7.954, 0.497], [8.177, 7.28, 3.228], [8.37, 2.798, 2.144], [9.923, 8.317, 0.628], [5.305, 8.699, 9.443], [6.137, 4.514, 1.819], [6.491, 3.155, 10.11], [5.67, 0.812, 10.714], [3.072, 10.451, 9.357], [7.297, 10.422, 4.437], [2.464, 1.511, 7.315], [10.275, 7.641, 7.894], [10.76, 7.938, 5.141], [3.879, 10.898, 5.095], [9.249, 10.477, 6.368], [8.433, 0.913, 0.19], [1.185, 7.512, 2.113], [2.189, 1.697, 10.464], [6.518, 3.868, 4.61], [5.574, 8.51, 4.288], [3.115, 8.884, 3.382], [9.527, 2.297, 4.884], [7.929, 1.011, 8.349], [3.265, 5.691, 2.696], [10.788, 2.15, 7.506], [0.816, 4.839, 5.865], [0.135, 1.428, 2.015], [8.971, 4.835, 5.816], [2.913, 6.526, 8.519], [1.945, 5.295, 0.302], [5.544, 6.768, 7.21], [8.245, 9.141, 9.124], [3.988, 2.763, 4.695], [5.333, 7.096, 1.991], [7.792, 7.709, 6.086], [6.663, 4.216, 7.431], [10.794, 3.134, 0.167], [1.506, 10.002, 1.045], [2.726, 7.104, 5.291], [2.776, 1.126, 2.263], [1.271, 3.834, 2.715], [3.504, 4.201, 6.974], [7.767, 6.64, 8.636], [8.228, 5.54, 0.151], [1.254, 2.408, 5.114], [10.559, 5.73, 3.043], [3.556, 7.768, 0.216], [0.872, 10.137, 6.854]], "Sn": [[8.897, 7.368, 10.151], [2.705, 1.358, 4.233], [10.267, 7.722, 3.038], [6.684, 8.251, 7.967], [7.011, 4.901, 9.375], [3.287, 8.44, 9.134], [3.742, 6.155, 6.712], [1.62, 3.36, 7.021], [4.177, 7.182, 3.738], [1.749, 2.693, 1.169], [7.145, 6.268, 1.667]]}}, "run_times": ["r²SCAN response to a field in our DFT code, 4 runs (100 to 103 atoms): 30 to 34 s each on one H100."]}